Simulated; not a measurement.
{"material": "amorphous SiO₂/largely crystalline HfO₂ with an oxide layer of 50% Ba and 50% Ta", "family": "dipole layers between amorphous silica and largely crystalline hafnia", "design": {"dopant": "Ta", "codopant": "Ba", "share": 50}, "added_cations_1e14_per_cm2": {"Ba": 3.63, "Ta": 3.63}, "method": "Learned potentials made this structure. NEP89 quenched the two films, and PET-MAD relaxed them, and then, with every mass set to 25 u, melted the middle of the stack at 5000 K, held it at 3200 K for 4.5 ps, cooled it to 1400 K in 9 ps and then to 100 K, and relaxed it. r²SCAN at 500 eV (PAW, Γ point, dipole correction) then relaxed it for up to 12 steps, towards 0.12 eV/Å. Atoms tagged 0 stayed where the potentials put them, and those tagged 2 moved as one body. The undoped stacks' and crystalline oxides' values were calculated beforehand in the DFT code, with the same PAW files. A threshold shift is the vacuum step of a blank, which is the same stack with a layer of HfO₂, less this stack's.", "check_against_measurements": "This method missed its check: for six elements, differences between mean shifts were 0.32 V off, where 0.25 was allowed and predicting no change gives 0.44. That supports a large change's direction, and not its size. The other quantities are unchecked. No measured shift was compared for Ba.", "limits": "There is no silicon channel, gate metal or fixed charge, and the layer was put at the interface by hand. The potentials have no explicit long-range electrostatics. PET-MAD's energies favour large dipoles more than r²SCAN's do, so it probably exaggerates differences between layers. The slab's free faces can set its gap. The melt's height is fixed by an assumed volume for each oxide, which the added thickness mostly repeats.", "note": "This is one small glass. Its step scatters from glass to glass by 0.6 to 1.2 V, depending on the layer, so only the mean of many is a prediction. A state's shares are as the DFT code divides it among the atoms, and another division would give other shares.", "zero_of_the_shifts": "The blank only adds HfO₂ to HfO₂, which should shift nothing, yet its vacuum step lies 0.26 ± 0.05 V from that of the stack with no layer, for an unknown cause. So the zero of these shifts is unsure by about that much, and those from the blank were mostly more negative than the measured ones.", "threshold_shift_of_all_cells_V": {"mean": -0.731, "standard_error": 0.082, "cells": 128, "mean_from_the_stack_with_no_layer": -0.466}, "r2SCAN": {"vacuum_step_hafnia_less_silica_eV": 0.28, "slab_gap_eV": 2.791, "highest_filled_state_shares": {"Si": 0.0, "O": 0.95, "Hf": 0.05, "Ba": 0.0, "Ta": 0.0}, "lowest_empty_state_shares": {"Si": 0.02, "O": 0.36, "Hf": 0.01, "Ba": 0.0, "Ta": 0.61}, "threshold_shift_V": -1.881, "largest_force_left_eV_per_angstrom": 0.066, "dopants": {"Ba": {"effective_coordination_number": 5.64, "oxygen_bond_angstrom": 2.715, "share_of_its_oxygens_on_Si": 0.47, "share_of_its_oxygens_on_Hf": 0.41}, "Ta": {"effective_coordination_number": 4.79, "oxygen_bond_angstrom": 1.926, "share_of_its_oxygens_on_Si": 0.28, "share_of_its_oxygens_on_Hf": 0.5}}, "Si_O_Si_bridges": 42, "oxygens_on_one_Si": 12, "O_O_bonds": 0}, "structure_from_the_learned_potentials": {"cell_angstrom": [10.5, 10.5, 30.0], "elements": "Si Si Si Si O Si O O O O O O O O Si O Si O O O O Si Si O Si O Si Si O Si O Si O O Si O O Si Si O Si O O O Si O Si O O O O O O O O Si O O O Si O O O O O O Si O O O Si O O O O Hf Hf Hf O O Hf O Hf O Hf O O Hf O O Hf Hf O O Hf Hf O O Hf Hf O O O O Hf O O Hf O Hf O O Hf O O O O O O O Hf O O O O Hf Hf O O O O O Hf Hf O O O O O O O O Hf Hf O O Ba Ta Ta O Ta O Ba O O Ta O O Ba O Ba O O O O O", "tags": "1011010101001010100110011001000000101001000111001101111100101101010111101222222221111221111221211111112211122121212122121112112122111222121222221111111111111111111111", "positions_angstrom": [[7.138, 1.718, 15.179], [0.029, 0.477, 6.445], [4.362, 1.274, 11.221], [1.917, 2.262, 10.116], [0.359, 4.674, 5.806], [9.334, 2.49, 13.586], [9.82, 3.483, 7.828], [9.111, 1.561, 12.257], [0.684, 6.24, 8.015], [6.194, 8.165, 14.53], [0.181, 1.954, 5.794], [3.672, 9.9, 8.097], [0.18, 7.462, 10.23], [10.15, 7.222, 5.817], [4.331, 3.838, 9.724], [7.643, 7.976, 5.895], [10.382, 6.072, 9.47], [6.54, 6.491, 7.693], [8.519, 3.264, 5.525], [4.686, 10.32, 10.534], [5.882, 5.433, 19.011], [5.299, 6.483, 8.705], [2.772, 0.63, 7.496], [2.741, 1.427, 11.257], [9.299, 1.732, 10.644], [7.267, 3.893, 7.747], [9.726, 9.904, 8.966], [2.718, 5.063, 14.161], [4.418, 3.445, 8.196], [9.18, 8.419, 6.321], [9.658, 9.838, 5.646], [4.358, 3.107, 6.626], [4.987, 6.878, 5.614], [2.139, 1.494, 8.724], [0.085, 5.237, 12.377], [1.559, 10.446, 6.654], [4.818, 1.321, 12.77], [0.732, 6.16, 6.386], [6.57, 6.749, 6.104], [5.184, 7.982, 9.375], [3.713, 6.039, 6.277], [9.44, 8.628, 7.94], [3.912, 6.239, 7.881], [5.033, 2.599, 10.543], [4.064, 9.172, 9.506], [1.617, 5.408, 13.022], [8.556, 4.02, 8.702], [9.779, 0.637, 7.89], [7.854, 1.798, 16.603], [5.38, 9.838, 16.385], [2.232, 6.563, 5.884], [0.357, 2.184, 10.445], [5.163, 5.274, 9.866], [7.785, 2.816, 14.121], [8.44, 2.976, 9.976], [6.696, 9.368, 15.476], [7.074, 5.351, 5.454], [8.817, 5.601, 9.025], [10.06, 3.822, 13.057], [9.993, 3.36, 6.217], [0.25, 5.042, 10.72], [1.27, 8.913, 12.254], [3.708, 4.437, 5.929], [0.673, 9.795, 9.678], [3.584, 1.677, 6.537], [7.239, 0.177, 14.624], [7.146, 3.866, 6.123], [2.724, 3.72, 10.098], [2.805, 8.437, 10.232], [8.839, 0.227, 10.1], [1.213, 8.643, 10.698], [5.812, 2.971, 5.892], [0.666, 2.849, 20.564], [0.696, 6.681, 24.493], [7.699, 6.681, 24.486], [4.199, 0.062, 23.015], [5.948, 2.727, 24.116], [7.698, 0.064, 23.017], [5.948, 4.197, 22.723], [9.45, 6.726, 22.53], [9.447, 2.726, 24.122], [9.566, 5.96, 18.593], [7.809, 9.594, 19.282], [7.382, 2.799, 20.464], [2.567, 6.978, 20.282], [5.95, 6.725, 22.53], [9.449, 4.198, 22.732], [9.155, 1.981, 20.456], [0.678, 3.42, 17.011], [4.256, 2.828, 20.81], [4.449, 0.51, 17.8], [7.699, 5.312, 23.013], [7.694, 3.874, 24.543], [2.001, 5.821, 18.414], [0.699, 5.314, 23.018], [9.525, 7.014, 20.452], [2.677, 0.394, 18.78], [5.978, 10.39, 18.993], [9.788, 1.823, 17.106], [2.519, 1.644, 20.475], [5.113, 2.206, 18.547], [9.27, 0.59, 18.93], [2.445, 1.478, 22.533], [2.447, 9.45, 22.732], [0.757, 9.79, 18.973], [0.858, 0.295, 20.753], [2.082, 5.247, 15.715], [0.696, 0.064, 23.019], [5.95, 1.474, 22.533], [6.2, 6.859, 20.358], [2.444, 6.729, 22.535], [3.267, 1.796, 16.427], [4.198, 5.313, 23.014], [7.071, 7.672, 18.478], [4.2, 6.679, 24.488], [9.449, 3.112, 18.724], [9.447, 9.449, 22.727], [4.199, 3.872, 24.541], [4.127, 0.345, 20.969], [5.949, 9.447, 22.726], [4.47, 4.122, 19.29], [1.969, 8.34, 18.091], [7.844, 5.722, 20.925], [0.698, 1.432, 24.494], [2.489, 3.274, 18.789], [5.862, 1.484, 20.461], [2.448, 2.726, 24.119], [4.139, 4.46, 17.205], [7.697, 9.123, 24.543], [0.695, 9.124, 24.544], [0.862, 8.116, 20.442], [7.978, 8.893, 16.408], [0.529, 4.286, 19.157], [2.447, 7.977, 24.12], [4.199, 9.121, 24.542], [0.698, 3.874, 24.546], [7.643, 6.036, 16.248], [7.698, 1.432, 24.492], [3.881, 5.413, 20.81], [4.197, 1.43, 24.488], [2.448, 4.199, 22.73], [9.448, 1.478, 22.536], [5.949, 7.975, 24.116], [9.447, 7.976, 24.116], [9.532, 6.332, 12.809], [0.601, 5.55, 20.791], [3.755, 8.363, 13.198], [1.56, 7.027, 16.818], [8.586, 7.144, 17.326], [7.794, 8.25, 20.759], [3.877, 1.697, 14.409], [2.922, 0.184, 14.355], [0.251, 9.669, 14.558], [7.708, 0.34, 20.916], [5.546, 2.043, 15.27], [2.584, 3.528, 16.801], [2.537, 7.83, 15.514], [9.528, 8.524, 18.761], [7.311, 5.805, 13.72], [2.881, 3.372, 14.382], [5.086, 6.862, 16.838], [0.421, 0.198, 17.1], [10.307, 7.371, 16.268], [4.105, 5.794, 13.978], [4.325, 7.78, 19.918], [10.038, 1.751, 14.839]]}, "structure_after_r2SCAN": {"cell_angstrom": [10.5, 10.5, 30.0], "elements": "Si Si Si Si O Si O O O O O O O O Si O Si O O O O Si Si O Si O Si Si O Si O Si O O Si O O Si Si O Si O O O Si O Si O O O O O O O O Si O O O Si O O O O O O Si O O O Si O O O O Hf Hf Hf O O Hf O Hf O Hf O O Hf O O Hf Hf O O Hf Hf O O Hf Hf O O O O Hf O O Hf O Hf O O Hf O O O O O O O Hf O O O O Hf Hf O O O O O Hf Hf O O O O O O O O Hf Hf O O Ba Ta Ta O Ta O Ba O O Ta O O Ba O Ba O O O O O", "tags": "1011010101001010100110011001000000101001000111001101111100101101010111101222222221111221111221211111112211122121212122121112112122111222121222221111111111111111111111", "positions_angstrom": [[6.961, 1.663, 15.003], [0.029, 0.477, 6.445], [4.368, 1.261, 11.208], [1.906, 2.26, 10.118], [0.359, 4.674, 5.806], [9.192, 2.509, 13.496], [9.82, 3.483, 7.828], [9.049, 1.531, 12.197], [0.684, 6.24, 8.015], [6.124, 8.112, 14.236], [0.181, 1.954, 5.794], [3.672, 9.9, 8.097], [0.156, 7.46, 10.186], [10.15, 7.222, 5.817], [4.312, 3.836, 9.724], [7.643, 7.976, 5.895], [10.373, 6.065, 9.448], [6.54, 6.491, 7.693], [8.519, 3.264, 5.525], [4.674, 10.322, 10.489], [5.738, 5.379, 18.736], [5.299, 6.483, 8.705], [2.772, 0.63, 7.496], [2.741, 1.435, 11.253], [9.279, 1.717, 10.61], [7.267, 3.893, 7.747], [9.726, 9.904, 8.966], [2.631, 5.026, 13.977], [4.418, 3.445, 8.196], [9.18, 8.419, 6.321], [9.658, 9.838, 5.646], [4.358, 3.107, 6.626], [4.987, 6.878, 5.614], [2.139, 1.494, 8.724], [-0.016, 5.236, 12.277], [1.559, 10.446, 6.654], [4.853, 1.246, 12.729], [0.732, 6.16, 6.386], [6.57, 6.749, 6.104], [5.19, 7.984, 9.361], [3.713, 6.039, 6.277], [9.44, 8.628, 7.94], [3.912, 6.239, 7.881], [5.02, 2.606, 10.538], [4.058, 9.164, 9.496], [1.514, 5.395, 12.871], [8.556, 4.02, 8.702], [9.779, 0.637, 7.89], [7.709, 1.69, 16.412], [5.201, 9.75, 16.066], [2.232, 6.563, 5.884], [0.342, 2.16, 10.428], [5.154, 5.274, 9.86], [7.629, 2.794, 13.98], [8.422, 2.966, 9.955], [6.563, 9.322, 15.206], [7.074, 5.351, 5.454], [8.817, 5.601, 9.025], [9.889, 3.848, 12.946], [9.993, 3.36, 6.217], [0.229, 4.999, 10.636], [1.225, 8.873, 12.198], [3.708, 4.437, 5.929], [0.68, 9.792, 9.649], [3.584, 1.677, 6.537], [7.09, 0.152, 14.377], [7.146, 3.866, 6.123], [2.705, 3.722, 10.082], [2.794, 8.414, 10.186], [8.819, 0.206, 10.072], [1.204, 8.62, 10.653], [5.812, 2.971, 5.892], [0.51, 2.808, 20.298], [0.534, 6.636, 24.196], [7.538, 6.636, 24.189], [4.037, 0.017, 22.719], [5.787, 2.682, 23.819], [7.537, 0.019, 22.72], [5.787, 4.152, 22.426], [9.289, 6.68, 22.234], [9.286, 2.681, 23.826], [9.444, 5.93, 18.298], [7.662, 9.558, 18.98], [7.205, 2.758, 20.167], [2.404, 6.942, 20.001], [5.788, 6.68, 22.234], [9.288, 4.152, 22.435], [8.978, 1.947, 20.191], [0.515, 3.419, 16.763], [4.112, 2.784, 20.549], [4.284, 0.426, 17.536], [7.538, 5.267, 22.716], [7.533, 3.829, 24.246], [1.868, 5.747, 18.15], [0.537, 5.269, 22.722], [9.366, 6.987, 20.179], [2.509, 0.339, 18.508], [5.828, 10.32, 18.682], [9.644, 1.786, 16.891], [2.373, 1.604, 20.2], [4.91, 2.122, 18.281], [9.136, 0.552, 18.67], [2.284, 1.432, 22.237], [2.286, 9.405, 22.435], [0.605, 9.749, 18.732], [0.701, 0.258, 20.484], [1.967, 5.211, 15.501], [0.535, 0.019, 22.722], [5.789, 1.429, 22.236], [6.056, 6.819, 20.072], [2.283, 6.683, 22.238], [3.077, 1.735, 16.196], [4.037, 5.268, 22.718], [6.941, 7.599, 18.181], [4.039, 6.634, 24.192], [9.279, 3.091, 18.475], [9.286, 9.404, 22.43], [4.038, 3.827, 24.245], [3.974, 0.291, 20.661], [5.788, 9.401, 22.43], [4.332, 4.074, 19.03], [1.81, 8.267, 17.894], [7.695, 5.689, 20.615], [0.536, 1.386, 24.197], [2.331, 3.218, 18.547], [5.706, 1.42, 20.174], [2.287, 2.681, 23.822], [4.001, 4.388, 16.944], [7.536, 9.078, 24.247], [0.534, 9.079, 24.247], [0.689, 8.082, 20.192], [7.839, 8.877, 16.15], [0.366, 4.244, 18.908], [2.286, 7.931, 23.823], [4.038, 9.076, 24.246], [0.537, 3.829, 24.249], [7.549, 5.996, 15.937], [7.537, 1.386, 24.196], [3.699, 5.366, 20.509], [4.036, 1.385, 24.191], [2.287, 4.154, 22.433], [9.286, 1.432, 22.24], [5.787, 7.93, 23.819], [9.286, 7.93, 23.82], [9.441, 6.363, 12.622], [0.443, 5.52, 20.511], [3.682, 8.361, 13.131], [1.42, 6.981, 16.598], [8.464, 7.101, 17.046], [7.625, 8.221, 20.458], [3.71, 1.65, 14.258], [2.727, 0.166, 14.101], [0.065, 9.652, 14.387], [7.55, 0.295, 20.614], [5.382, 1.988, 15.173], [2.42, 3.482, 16.596], [2.462, 7.78, 15.344], [9.378, 8.486, 18.478], [7.163, 5.774, 13.436], [2.774, 3.342, 14.131], [4.977, 6.763, 16.582], [0.285, 0.165, 16.853], [10.19, 7.371, 15.998], [4.025, 5.742, 13.766], [4.168, 7.714, 19.579], [9.921, 1.778, 14.719]]}, "run_times": ["melt and quench of 2 cells with the learned potential PET-MAD, 64 runs (166 atoms): 1,967 to 9,373 s each on 4 vCPUs (AMD EPYC, Intel Xeon).", "r²SCAN relaxation, 128 runs (166 atoms): 128 to 1,095 s each on 16 vCPUs (AMD EPYC, Intel Xeon).", "HSE06 single point, 4 runs (166 atoms): 546 to 1,048 s each on 16 vCPUs (AMD EPYC, Intel Xeon)."]}